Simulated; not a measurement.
{"series": "desorption of a radical, as the reaction changes (crystal: 4H-SiC; face: (000-1); cover of the other sites: H; other atom's group: H; at a surface C atom)", "what_changes": "the reaction", "about": "These values are gathered from the members' own records, and the series may have further members that aren't given here. A pair of members is compared in the methods that have both. The methods disagree on it if two put it in opposite orders, each by more than any stated margin, and it's otherwise too close to tell if one is within that margin. Signs are counted likewise. A percentage is null where the mean size is within the margin. Agreement between methods doesn't show that they're right.", "quantities": [{"quantity": "the desorption energy, in eV", "methods_and_checks": ["Plane-wave PAW DFT on slabs in the DFT code, with no zero-point terms. A learned potential proposed the structures, r²SCAN+rVV10 converged them, and any other method is a single point on those. Too few measurements were found to check this sort of step. Against the measured barrier to methyl's desorption from GaAs(001), whose face and coverage needn't be ours, r²SCAN+rVV10 was 0.37 eV too low (19% of its size). On the same structures the error was 0.26 eV (13%) in HSE06-D3(BJ), 0.36 eV (18%) in rev-vdW-DF2, 0.74 eV (38%) in RPBE. RPBE has no dispersion term, so can put a state that dispersion binds, as it does a large adsorbed molecule, far too high. The methods' agreement is therefore also counted without it."], "members": [{"member": "CH₃* → CH₃(g)", "r²SCAN+rVV10": 3.59, "HSE06-D3(BJ)": 3.88, "rev-vdW-DF2": 3.85, "RPBE": 3.22, "ωB97M-V": 4.07}, {"member": "Cl* → Cl(g)", "r²SCAN+rVV10": 3.66, "HSE06-D3(BJ)": 3.78, "rev-vdW-DF2": 3.79, "RPBE": 3.22, "ωB97M-V": 3.91}, {"member": "H* → H(g)", "r²SCAN+rVV10": 4.4, "HSE06-D3(BJ)": 4.46, "rev-vdW-DF2": 4.52, "RPBE": 4.25, "ωB97M-V": 4.67}, {"member": "NH₂* → NH₂(g)", "r²SCAN+rVV10": 3.31, "HSE06-D3(BJ)": 3.52, "rev-vdW-DF2": 3.59, "RPBE": 2.97, "ωB97M-V": 3.71}, {"member": "SiH₃* → SiH₃(g)", "r²SCAN+rVV10": 3.92, "HSE06-D3(BJ)": 4.24, "rev-vdW-DF2": 3.97, "RPBE": 3.29, "ωB97M-V": 4.4}], "agreement": {"margin": 0.03, "all methods but RPBE": {"on_each_member's_sign": {"agree": 5, "disagree": 0}, "on_each_pair's_order": {"agree": 9, "disagree": 1}}, "all methods": {"on_each_member's_sign": {"agree": 5, "disagree": 0}, "on_each_pair's_order": {"agree": 9, "disagree": 1}}, "HSE06-D3(BJ) against r²SCAN+rVV10": {"on_each_member's_sign": {"agree": 5, "disagree": 0}, "on_each_pair's_order": {"agree": 9, "disagree": 1}, "mean_difference": 0.2, "mean_absolute_difference_as_percent_of_the_mean_size": 5.3, "mean_absolute_difference_in_changes_between_members_as_percent_of_their_mean_size": 27.5}, "rev-vdW-DF2 against r²SCAN+rVV10": {"on_each_member's_sign": {"agree": 5, "disagree": 0}, "on_each_pair's_order": {"agree": 9, "disagree": 1}, "mean_difference": 0.168, "mean_absolute_difference_as_percent_of_the_mean_size": 4.4, "mean_absolute_difference_in_changes_between_members_as_percent_of_their_mean_size": 23.9}, "ωB97M-V against r²SCAN+rVV10": {"on_each_member's_sign": {"agree": 5, "disagree": 0}, "on_each_pair's_order": {"agree": 9, "disagree": 1}, "mean_difference": 0.376, "mean_absolute_difference_as_percent_of_the_mean_size": 10.0, "mean_absolute_difference_in_changes_between_members_as_percent_of_their_mean_size": 26.7}, "RPBE against r²SCAN+rVV10": {"on_each_member's_sign": {"agree": 5, "disagree": 0}, "on_each_pair's_order": {"agree": 9, "disagree": 0, "too_close_to_tell": 1}, "mean_difference": -0.386, "mean_absolute_difference_as_percent_of_the_mean_size": 10.2, "mean_absolute_difference_in_changes_between_members_as_percent_of_their_mean_size": 42.2}}}]}